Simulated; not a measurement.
{"formula": "Mg2Mn(PO4)2", "space_group": "P2_1/c", "property": "orbital make-up of the electronic states", "method": {"name": "r²SCAN+U (U = 1.7 eV on Mn), with Löwdin's projections of the states", "program": "our DFT code", "known_error": "In our tests on eleven compounds of Cr to Ni, VASP's U, which acts on other orbitals than our DFT code's, gave the d states 1 to 9 points more of the valence edge, in one made the lowest empty state another band's, and moved the d states' centre up by up to 0.4 eV and the anion's p down by up to 0.6 in the five where those were compared, while another choice of orbitals often changes a share by 10 to 60% of itself."}, "notes": ["Our DFT code projects the states on free atoms' orbitals, made orthogonal by Löwdin's method, and our own script averages over energy, so counts and shares are approximate.", "A shell's centre is the mean energy of the middle 80% of its filled states, over all its element's atoms, and its marks are the means around their 10% and 90% points. Its count includes its share of the bonds, so a formally empty shell has one too.", "What a shell has below the lowest energy that is counted, as in the 2s bands of N, O and F, is left out, so its count can be short.", "Energies are from the valence-band top, and states are counted down to −12 eV. A shell may have gaps between its marks, so its centre is a mean and needn't be a level. Weight in a distant band can pull a mark far out, and the centre too.", "The U lowers the filled states of the shell that it acts on and raises the empty ones, so these figures depend on its size.", "The shares of the highest filled and the lowest empty state are means over any states that are degenerate with them. Those within 0.3 eV can differ, since a flatter band nearby can outweigh that state.", "The remaining notes are on the crystal's structure and ground state.", "In our tests on oxides of divalent Mn or Ni, the gap in r²SCAN with a U was mostly too narrow, by up to 1.8 eV.", "r²SCAN+U can choose the wrong magnetic order, or give one to a crystal that really has none."], "caution": "Some of these results are doubtful; see the notes after them.", "structure": {"cell": {"a": 5.096, "b": 8.413, "c": 8.976, "beta": 121.08}, "sites": [["Mg", "4e", 0.0126, 0.1406, 0.6071], ["Mn", "2a", 0, 0, 0], ["P", "4e", 0.3298, 0.6986, 0.2974], ["O", "4e", 0.1705, 0.6372, 0.7379], ["O", "4e", 0.1783, 0.5791, 0.1449], ["O", "4e", 0.2714, 0.6524, 0.4435], ["O", "4e", 0.3277, 0.2067, 0.1371]], "relaxed_in": "r²SCAN+U (U = 1.7 eV on Mn)", "starting_structure": "a calculated one from the Materials Project"}, "values": {"filled_shells": {"Mn 3d": {"electrons_per_atom": 5.2, "centre_eV": -1.95, "lower_mark_eV": -4.8, "upper_mark_eV": -0.2}, "P 3p": {"electrons_per_atom": 1.0, "centre_eV": -6.32, "lower_mark_eV": -7.2, "upper_mark_eV": -3.9}, "O 2p": {"electrons_per_atom": 5.2, "centre_eV": -4.09, "lower_mark_eV": -7.3, "upper_mark_eV": -1.9}}, "shares_within_0.3_eV_of_the_valence_band_top_percent": {"Mn 3d": 59, "O 2p": 35, "P 3p": 1, "the rest": 5}, "shares_within_0.3_eV_of_the_conduction_band_bottom_percent": {"Mn 3d": 2, "O 2p": 2, "the rest": 96}, "shares_of_the_highest_filled_state_percent": {"Mn 3d": 57, "O 2p": 37, "P 3p": 1, "the rest": 5}, "shares_of_the_lowest_empty_state_percent": {"Mn 3d": 1, "the rest": 98}}, "ground_state": {"method": "r²SCAN+U", "program": "our DFT code", "energy_above_hull_meV_per_atom": 4, "magnetic_order": "antiferromagnetic"}, "notes_on_the_results": {"notes": ["The rest of the states lies in shells that aren't named, such as most elements' outer s, or in no orbital, as between the atoms. At the conduction-band bottom it is so large that the named shells are a poor description. Most metals' empty p shells aren't projected on, so their neighbours' counts and shares take in part of that weight.", "The remaining notes are on the crystal's structure and ground state.", "In rougher runs, whose k-points may differ, another magnetic order has nearly the lowest one's energy, and a gap in r²SCAN+U that is about 0.3 eV narrower."]}, "run_times": {"this_property": ["Our DFT code, r²SCAN+U single point with density of states (26 atoms, 60 k-points, 616-point k-mesh for the density of states, spin-polarised): 7.7 min on 16 vCPUs (AMD EPYC)."]}}